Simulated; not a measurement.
{"formula": "YAl3(BO3)4", "space_group": "R32", "property": "piezoelectric response", "method": {"name": "r²SCAN, from the Berry phases and stresses of strained cells, the Born charges and the vibrations at Γ, at 0 K", "program": "dft", "known_error": "In our tests of r²SCAN on three crystals like wurtzite, d₃₃ was 2 to 20% from the measured one, and a soft crystal's coefficients, or those whose electrons' and atoms' parts largely cancel, can be much further off."}, "notes": ["The coefficients are the independent ones of one domain, in Voigt's notation, with x along a and y in the plane of a and b. e is for a held strain, and d for a free crystal.", "The remaining notes are on the crystal's structure and ground state.", "The gap in r²SCAN is typically 20 to 30% too narrow, by our tests."], "structure": {"cell": {"a": 9.286, "c": 7.224}, "sites": [["Y", "3a", 0, 0, 0], ["Al", "9d", 0.4441, 0, 0], ["B", "3b", 0, 0, 0.5], ["B", "9e", 0.557, 0, 0.5], ["O", "9e", 0.1488, 0, 0.5], ["O", "9e", 0.4087, 0, 0.5], ["O", "18f", 0.0332, 0.816, 0.1881]], "relaxed_in": "r²SCAN", "starting_structure": "a calculated one from the Materials Project"}, "values": {"largest_longitudinal_e_C_per_m2": 0.97, "largest_longitudinal_d_pC_per_N": 5.7, "largest_shear_d_pC_per_N": 12.7, "size_of_hydrostatic_d_pC_per_N": 0.0, "largest_longitudinal_g_mV_m_per_N": 56.6, "largest_thickness_coupling_k2_percent": 2.5, "largest_shear_thickness_coupling_k2_percent": 11.2, "largest_clamped_film_e31f_C_per_m2": 1.57, "largest_harvesting_figure_GPa": 27.7, "e_C_per_m2": {"e11": -0.97, "e14": 0.33}, "d_pC_per_N": {"d11": -5.7, "d14": 8.2}, "elastic_constants_GPa": {"C11": 418, "C12": 212, "C13": 99.0, "C33": 276, "C44": 75.6, "C14": 25.4}}, "measured": ["Measured: C11 404.7 GPa (295 K, ultrasonic pulse-echo).", "Measured: C12 211.4 GPa (295 K, ultrasonic pulse-echo).", "Measured: C13 97.5 GPa (295 K, ultrasonic pulse-echo).", "Measured: C33 270.9 GPa (295 K, ultrasonic pulse-echo).", "Measured: C44 74.9 GPa (295 K, ultrasonic pulse-echo)."], "ground_state": {"method": "r²SCAN", "program": "dft", "energy_above_hull_meV_per_atom": 0, "magnetic_order": "none"}, "notes_on_the_results": {"notes": ["The longitudinal e is largest in size along a, at −0.97 C/m². Of that, +0.25 comes from the electrons with the atoms held, and −1.22 from the atoms' shifts, to which the vibration at 122 cm⁻¹ (60% Y and 28% O, by kinetic energy) gives −0.94.", "A plate's most nearly longitudinal thickness vibration has a coupling k² of up to 2.5%, with the plate's normal along a. Along it, the static permittivity with the cell held is 9.8, and the stiffness against stretching is 418 GPa. A shear thickness vibration's k² is up to 11.2%, with the normal along (x, y, z) = (0.00, −0.95, 0.30).", "In a film that its substrate holds in the plane, the transverse coefficient e₃₁,f, which is the charge on its faces for a stretch in the plane, is up to 1.57 C/m² in size, with the film's normal along a. The harvesting figure e₃₁,f²/ε is up to 27.7 GPa, with the normal along a, where the film's relative permittivity is 10.1.", "In size, the largest longitudinal d is 5.7 pC/N, along a. The largest voltage coefficient g of a plate with electrodes on its faces, which is d over the free crystal's permittivity, both along its normal, is 56.6 mV m/N, along a. The largest shear coefficient of any cut is 12.7 pC/N in size, with the field along (x, y, z) = (0.00, −0.95, 0.31), and the shear in a plane that contains the field. The crystal isn't polar, so an equal pressure on all sides gives no polarisation."]}, "run_times": {"this_property": ["r²SCAN DFPT Γ-point phonons, permittivity and Born charges with their ground state (20 atoms, 4×4×4 k-mesh): 3.8 min on 16 vCPUs (AMD EPYC).", "r²SCAN single point with Berry-phase polarisation, 5 runs (20 atoms, 5×5×5 k-mesh): 21 to 85 s each on 4 vCPUs (Intel Xeon), summing to 3.5 min.", "Together these used 75 vCPU-minutes."]}}